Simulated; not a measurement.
{"formula": "Sr2MgSnO5", "space_group": "Cmc2_1", "property": "Bader charges", "method": {"name": "r²SCAN, with Bader's analysis of the density", "program": "our DFT code", "known_error": "In our tests on over 100 crystals, our DFT code's and VASP's mean charges of an element differed by 0.01 e in the median, and by about 0.3 e at most, in perchlorates, where our DFT code's match a calculation with all the electrons."}, "notes": ["Sites are numbered by element in the order of the structure's list, and are given only where an element's atoms differ by 0.05 e or more.", "A Bader charge is not an oxidation state: in a salt it's usually smaller, and in an alloy it also counts how the atoms share the space.", "Our own script averages the atoms' charges, and gives any maximum of the density on a bond between two like atoms of a non-metal or metalloid to those atoms.", "The values leave out spin–orbit coupling.", "The remaining notes are on the crystal's structure and ground state.", "The gap in r²SCAN is typically 20 to 30% too narrow, by our tests."], "structure": {"cell": {"a": 3.326, "b": 13.493, "c": 11.055}, "sites": [["Sr", "4a", 0, 0.0913, 0], ["Sr", "4a", 0, 0.1382, 0.3762], ["Mg", "4a", 0, 0.4681, 0.2242], ["Sn", "4a", 0, 0.2161, 0.6567], ["O", "4a", 0, 0.064, 0.6375], ["O", "4a", 0, 0.2747, 0.0297], ["O", "4a", 0, 0.3069, 0.2744], ["O", "4a", 0, 0.3667, 0.6795], ["O", "4a", 0, 0.4945, 0.8922]], "relaxed_in": "r²SCAN", "starting_structure": "a calculated one from the Alexandria database"}, "values": {"mean_charges_e": {"Sr": 1.58, "Mg": 1.73, "Sn": 2.43, "O": -1.46}, "charges_of_unlike_sites_e": {"O1": -1.52, "O2": -1.39, "O3": -1.41, "O4": -1.45, "O5": -1.55}, "mean_basin_volumes_Å3": {"Sr": 16.2, "Mg": 4.9, "Sn": 10.7, "O": 15.2}}, "ground_state": {"method": "r²SCAN", "program": "our DFT code", "energy_above_hull_meV_per_atom": 108, "magnetic_order": "none"}, "run_times": {"this_property": ["Our DFT code, r²SCAN single point with Bader charges (18 atoms, 180 k-points): 48 s on 4 vCPUs (AMD EPYC)."]}}